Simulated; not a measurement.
{"formula": "Eu3SnI8", "space_group": "R-3m", "property": "electric field gradients and quadrupole couplings", "method": {"name": "r²SCAN+rVV10", "program": "dft", "known_error": "In our tests on 74 crystals, none a known magnet or with a U, 83 quadrupole couplings lay typically 10% from the measured ones, but small ones can be far off, and in four salts with nearly degenerate d orbitals Fe's Mössbauer splittings were mostly 1.6 to 3 times too large."}, "notes": ["The gradients are for atoms at rest. Vzz is the tensor's principal value of largest size. A coupling is the size of eQVzz/h, for the isotope's tabulated quadrupole moment Q (Stone, IAEA, INDC(NDS)-0833, 2021). A site's number counts its element's sites in the structure's order.", "Spin–orbit coupling is left out, which can move the gradients at and beside Eu, Sn and I. In our tests it moved some heavy elements' by next to nothing, and Bi's in Bi₂Se₃ by over half.", "We haven't compared a gradient at Eu with measurement, so the known error doesn't cover it.", "The gradients are those of the magnetic state, whose order, uneven filling of the orbitals or slight distortion can give a site a gradient or an asymmetry that the structure's symmetry forbids. Where it makes a site's atoms differ, the largest is given. An NQR line leaves out the hyperfine field of that order, which would split it.", "The remaining notes are on the crystal's structure and ground state.", "r²SCAN can make the volume of a compound of divalent Eu 5% too small.", "r²SCAN puts europium's filled 4f states too high, so the real gap may be much wider than r²SCAN's.", "The ground state's two gaps alone don't show whether spin–orbit coupling has inverted the bands.", "With spin–orbit coupling a gap in r²SCAN+rVV10 is usually too narrow, unless the bands are inverted, so it needn't be nearer the real one than the gap without.", "r²SCAN+rVV10 can choose the wrong magnetic order, or give one to a crystal that really has none."], "caution": "The crystal's structure or ground state is in some doubt; see the notes after the results.", "structure": {"cell": {"a": 4.6, "c": 84.051}, "sites": [["Eu", "3a", 0, 0, 0], ["Eu", "6c", 0, 0, 0.4173], ["Sn", "3b", 0, 0, 0.5], ["I", "6c", 0, 0, 0.062], ["I", "6c", 0, 0, 0.1453], ["I", "6c", 0, 0, 0.2275], ["I", "6c", 0, 0, 0.3114]], "relaxed_in": "r²SCAN+rVV10", "starting_structure": "a calculated one, made by putting other elements into a structure from the Materials Project or the Crystallography Open Database and relaxing it with the learned potential PET-OMat"}, "values": {"sites": {"Eu1": {"Vzz_1e21_V_per_m2": 0.73, "asymmetry": 0.0, "isotope": "151Eu", "quadrupole_coupling_size_MHz": 15.9, "highest_NQR_line_MHz": 4.77}, "Eu2": {"Vzz_1e21_V_per_m2": 0.68, "asymmetry": 0.0, "isotope": "151Eu", "quadrupole_coupling_size_MHz": 14.8, "highest_NQR_line_MHz": 4.43}, "Sn": {"Vzz_1e21_V_per_m2": 1.24, "asymmetry": 0.0}, "I1": {"Vzz_1e21_V_per_m2": -0.65, "asymmetry": 0.0, "Vzz_axis": "along c", "isotope": "127I", "quadrupole_coupling_size_MHz": 10.9, "highest_NQR_line_MHz": 3.26}, "I2": {"Vzz_1e21_V_per_m2": -2.5, "asymmetry": 0.0, "Vzz_axis": "along c", "isotope": "127I", "quadrupole_coupling_size_MHz": 41.5, "highest_NQR_line_MHz": 12.5}, "I3": {"Vzz_1e21_V_per_m2": -0.65, "asymmetry": 0.0, "Vzz_axis": "along c", "isotope": "127I", "quadrupole_coupling_size_MHz": 10.7, "highest_NQR_line_MHz": 3.22}, "I4": {"Vzz_1e21_V_per_m2": -0.72, "asymmetry": 0.0, "Vzz_axis": "along c", "isotope": "127I", "quadrupole_coupling_size_MHz": 12.0, "highest_NQR_line_MHz": 3.6}}}, "ground_state": {"method": "r²SCAN+rVV10", "program": "dft", "energy_above_hull_meV_per_atom": 10, "magnetic_order": "ferromagnetic", "kind_of_order_is_decided_in_this_method": false}, "notes_on_the_results": {"notes": ["By Löwdin's projections, I1's p orbital along the axis of Vzz holds 1.77 electrons, and the two across it 1.76 each on average; I2's p orbital along the axis of Vzz holds 1.76 electrons, and the two across it 1.73 each on average; I4's p orbital along the axis of Vzz holds 1.78 electrons, and the two across it 1.76 each on average. These counts move charge from anions to cations, so they compare only between sites with like neighbours, and to about 0.03 electron. In our tests an imbalance of under 0.2 electron followed the gradient poorly.", "The remaining notes are on the crystal's structure and ground state.", "The magnetic order is undecided, since the lowest states are too close to rank with confidence."]}, "run_times": {"this_property": ["r²SCAN+rVV10 single point with electric field gradients (12 atoms, 128 k-points, spin-polarised): 23 s on 16 vCPUs (AMD EPYC).", "r²SCAN+rVV10 single point (12 atoms, 128 k-points, spin-polarised): 67 s on 16 vCPUs (Intel Xeon).", "Together these used 24 vCPU-minutes."]}}